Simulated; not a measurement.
{"material": "amorphous SiO₂/largely crystalline HfO₂ with an oxide layer of 50% Lu and 50% Ti", "family": "dipole layers between amorphous silica and largely crystalline hafnia", "design": {"dopant": "Lu", "codopant": "Ti", "share": 50}, "added_cations_1e14_per_cm2": {"Lu": 3.63, "Ti": 3.63}, "method": "Learned potentials made this structure. NEP89 quenched the two films, and PET-MAD relaxed them, and then, with every mass set to 25 u, melted the middle of the stack at 5000 K, held it at 3200 K for 4.5 ps, cooled it to 1400 K in 9 ps and then to 100 K, and relaxed it. r²SCAN at 500 eV (PAW, Γ point, dipole correction) then relaxed it for up to 12 steps, towards 0.12 eV/Å. Atoms tagged 0 stayed where the potentials put them, and those tagged 2 moved as one body. The undoped stacks' and crystalline oxides' values were calculated beforehand in the DFT code, with the same PAW files. A threshold shift is the vacuum step of a blank, which is the same stack with a layer of HfO₂, less this stack's.", "check_against_measurements": "This method missed its check: for six elements, differences between mean shifts were 0.32 V off, where 0.25 was allowed and predicting no change gives 0.44. That supports a large change's direction, and not its size. The other quantities are unchecked. No measured shift was compared for Lu. Measured with Ti alone, in other stacks: about +0.25 V for 1 nm of its oxide (Maeng et al., Applied Physics Letters 96, 082905, 2010).", "limits": "There is no silicon channel, gate metal or fixed charge, and the layer was put at the interface by hand. The potentials have no explicit long-range electrostatics. PET-MAD's energies favour large dipoles more than r²SCAN's do, so it probably exaggerates differences between layers. The slab's free faces can set its gap. The melt's height is fixed by an assumed volume for each oxide, which the added thickness mostly repeats.", "note": "This is one small glass. Its step scatters from glass to glass by 0.6 to 1.2 V, depending on the layer, so only the mean of many is a prediction. A state's shares are as the DFT code divides it among the atoms, and another division would give other shares.", "zero_of_the_shifts": "The blank only adds HfO₂ to HfO₂, which should shift nothing, yet its vacuum step lies 0.26 ± 0.05 V from that of the stack with no layer, for an unknown cause. So the zero of these shifts is unsure by about that much, and those from the blank were mostly more negative than the measured ones. This layer's mean shift is negative from the blank and positive from the stack with no layer, so the calculation doesn't show which way it moves a threshold.", "threshold_shift_of_all_cells_V": {"mean": -0.128, "standard_error": 0.069, "cells": 127, "mean_from_the_stack_with_no_layer": 0.135}, "r2SCAN": {"vacuum_step_hafnia_less_silica_eV": -1.438, "slab_gap_eV": 3.162, "highest_filled_state_shares": {"O": 0.92, "Si": 0.03, "Hf": 0.0, "Lu": 0.04, "Ti": 0.0}, "lowest_empty_state_shares": {"O": 0.24, "Si": 0.0, "Hf": 0.03, "Lu": 0.02, "Ti": 0.71}, "threshold_shift_V": 0.143, "largest_force_left_eV_per_angstrom": 0.072, "dopants": {"Lu": {"effective_coordination_number": 5.03, "oxygen_bond_angstrom": 2.209, "share_of_its_oxygens_on_Si": 0.45, "share_of_its_oxygens_on_Hf": 0.5}, "Ti": {"effective_coordination_number": 4.63, "oxygen_bond_angstrom": 1.89, "share_of_its_oxygens_on_Si": 0.24, "share_of_its_oxygens_on_Hf": 0.65}}, "Si_O_Si_bridges": 42, "oxygens_on_one_Si": 12, "O_O_bonds": 0}, "structure_from_the_learned_potentials": {"cell_angstrom": [10.5, 10.5, 29.0], "elements": "O O Si O O O O Si O O O Si O O O Si O Si Si O O O O O O O Si O Si Si O O O Si O O Si O Si O Si O O O O Si O O Si O Si O O O O Si O O Si O O Si Si O O Si Si O Si Si O O O O Hf O O O O O O O O O Hf Hf O Hf Hf O O Hf O Hf O O O Hf O Hf Hf O O O O O O Hf Hf O O O Hf Hf O O Hf O Hf O O Hf O O O Hf O O O O Hf Hf O Hf O O O Hf O O O O Hf Hf O Lu Lu O O Ti O O O O O Lu Ti O O Ti O Ti Lu O O O", "tags": "1000100110000110010010110010011010101111100110011111001110000100111100112212111222122212111221121121212122212211121212112222122111122211211121211111111111111111111111", "positions_angstrom": [[6.45, 9.186, 9.912], [10.329, 9.98, 5.506], [3.38, 1.358, 6.209], [6.757, 5.049, 8.402], [0.708, 9.45, 10.061], [6.169, 8.656, 5.705], [4.841, 9.188, 7.888], [6.905, 8.429, 14.15], [2.55, 6.387, 10.652], [3.032, 5.545, 5.28], [8.821, 7.913, 5.581], [7.364, 7.682, 6.249], [7.902, 3.769, 6.434], [8.256, 7.327, 10.396], [2.906, 2.362, 10.391], [0.332, 0.782, 6.324], [10.494, 8.426, 7.614], [4.049, 2.105, 9.262], [10.331, 9.633, 8.703], [9.469, 2.91, 8.43], [10.069, 4.384, 11.258], [4.723, 3.605, 9.03], [5.097, 6.163, 10.137], [4.836, 0.727, 9.75], [10.488, 4.592, 6.725], [1.016, 7.548, 5.315], [10.227, 3.465, 9.775], [3.54, 8.05, 5.943], [9.413, 3.357, 6.869], [3.943, 7.115, 10.892], [7.818, 3.735, 15.598], [0.295, 0.471, 7.927], [10.232, 2.117, 10.734], [10.304, 8.426, 5.984], [6.844, 6.963, 14.761], [1.853, 0.997, 5.888], [1.041, 9.69, 11.638], [4.214, 7.34, 12.549], [2.638, 1.906, 11.939], [3.776, 7.123, 15.25], [10.35, 2.968, 12.166], [9.912, 2.078, 6.002], [6.963, 6.157, 5.945], [6.582, 3.986, 10.752], [0.86, 4.474, 9.176], [3.625, 4.202, 6.046], [1.872, 6.428, 7.446], [5.712, 9.456, 14.644], [7.735, 8.449, 9.323], [3.983, 8.651, 10.292], [5.721, 4.747, 9.608], [10.222, 10.009, 12.563], [3.558, 1.579, 7.816], [3.666, 2.724, 5.357], [1.404, 2.826, 12.569], [4.977, 9.618, 9.449], [3.89, 1.989, 12.903], [4.324, 0.111, 5.742], [2.386, 6.914, 5.962], [5.187, 4.408, 6.414], [7.48, 7.823, 7.848], [8.148, 7.119, 12.029], [4.714, 9.126, 6.286], [2.556, 3.998, 7.27], [7.51, 5.667, 12.429], [7.983, 2.708, 14.32], [6.46, 4.434, 12.3], [2.136, 0.359, 11.893], [6.7, 4.818, 6.791], [1.29, 4.928, 7.682], [9.59, 7.216, 12.764], [8.798, 9.658, 9.155], [6.366, 5.703, 23.655], [1.116, 8.457, 21.895], [1.152, 6.855, 16.107], [1.108, 5.73, 21.703], [9.827, 9.663, 19.988], [0.808, 9.897, 17.756], [7.756, 1.237, 14.856], [4.62, 8.459, 21.883], [4.619, 0.484, 21.698], [6.367, 0.453, 23.651], [8.195, 9.201, 14.861], [2.864, 5.705, 23.649], [9.869, 9.577, 22.192], [8.115, 1.74, 23.288], [2.764, 5.019, 20.046], [8.115, 6.989, 23.285], [9.596, 3.17, 18.504], [2.218, 2.719, 15.593], [5.443, 9.663, 17.482], [4.616, 1.742, 23.282], [4.615, 3.208, 21.892], [1.322, 0.313, 19.512], [4.636, 4.208, 17.967], [9.866, 8.142, 23.72], [3.033, 0.234, 15.291], [8.162, 0.45, 19.543], [6.364, 8.145, 23.707], [6.488, 3.55, 17.366], [4.616, 6.994, 23.276], [10.482, 0.189, 15.203], [6.364, 2.894, 23.716], [6.47, 9.84, 20.035], [1.112, 3.205, 21.892], [9.863, 5.7, 23.655], [8.122, 8.454, 21.895], [9.851, 8.57, 18.137], [9.862, 4.324, 22.185], [9.863, 2.892, 23.713], [9.772, 4.548, 20.122], [1.156, 7.261, 18.112], [7.86, 5.924, 19.671], [2.863, 4.325, 22.185], [3.007, 9.601, 19.915], [2.87, 8.144, 23.706], [0.919, 5.807, 19.549], [9.87, 0.452, 23.664], [1.48, 0.913, 16.384], [6.395, 4.471, 20.022], [2.864, 2.894, 23.712], [2.869, 9.577, 22.181], [8.122, 0.478, 21.707], [4.617, 5.729, 21.7], [5.766, 1.869, 16.399], [1.114, 1.741, 23.284], [2.871, 0.453, 23.649], [10.004, 1.592, 19.605], [0.034, 5.221, 15.553], [6.231, 7.11, 19.624], [6.781, 0.012, 16.16], [6.366, 4.326, 22.186], [8.113, 3.201, 21.892], [1.113, 6.991, 23.284], [0.744, 4.386, 18.187], [6.259, 5.632, 16.876], [8.114, 5.728, 21.703], [4.654, 5.511, 19.532], [4.143, 6.993, 18.239], [2.115, 1.507, 18.25], [1.112, 0.482, 21.703], [8.266, 4.75, 17.99], [6.373, 9.577, 22.181], [4.91, 8.828, 19.106], [9.63, 7.49, 16.45], [0.985, 6.367, 11.993], [3.276, 8.938, 14.057], [1.748, 8.407, 12.311], [9.517, 7.041, 19.432], [4.417, 5.818, 16.544], [6.826, 3.195, 13.279], [2.436, 5.337, 16.606], [7.66, 2.184, 18.5], [9.386, 2.861, 13.442], [2.15, 5.615, 13.559], [4.156, 2.283, 14.914], [3.898, 5.793, 13.718], [7.163, 8.316, 12.554], [8.255, 9.941, 17.734], [10.04, 9.32, 14.259], [1.203, 8.387, 14.837], [1.136, 3.974, 16.367], [8.226, 5.869, 15.854], [4.48, 4.554, 15.153], [10.438, 2.505, 16.781], [4.911, 4.786, 12.569]]}, "structure_after_r2SCAN": {"cell_angstrom": [10.5, 10.5, 29.0], "elements": "O O Si O O O O Si O O O Si O O O Si O Si Si O O O O O O O Si O Si Si O O O Si O O Si O Si O Si O O O O Si O O Si O Si O O O O Si O O Si O O Si Si O O Si Si O Si Si O O O O Hf O O O O O O O O O Hf Hf O Hf Hf O O Hf O Hf O O O Hf O Hf Hf O O O O O O Hf Hf O O O Hf Hf O O Hf O Hf O O Hf O O O Hf O O O O Hf Hf O Hf O O O Hf O O O O Hf Hf O Lu Lu O O Ti O O O O O Lu Ti O O Ti O Ti Lu O O O", "tags": "1000100110000110010010110010011010101111100110011111001110000100111100112212111222122212111221121121212122212211121212112222122111122211211121211111111111111111111111", "positions_angstrom": [[6.468, 9.147, 9.918], [10.329, 9.98, 5.506], [3.38, 1.358, 6.209], [6.757, 5.049, 8.402], [0.774, 9.402, 9.996], [6.169, 8.656, 5.705], [4.841, 9.188, 7.888], [6.865, 8.267, 14.029], [2.626, 6.314, 10.525], [3.032, 5.545, 5.28], [8.821, 7.913, 5.581], [7.364, 7.682, 6.249], [7.902, 3.769, 6.434], [8.297, 7.229, 10.321], [2.888, 2.297, 10.346], [0.332, 0.782, 6.324], [10.494, 8.426, 7.614], [4.072, 2.091, 9.25], [10.331, 9.633, 8.703], [9.469, 2.91, 8.43], [10.114, 4.274, 11.27], [4.723, 3.605, 9.03], [5.179, 6.164, 10.11], [4.882, 0.724, 9.731], [10.488, 4.592, 6.725], [1.016, 7.548, 5.315], [10.257, 3.411, 9.761], [3.54, 8.05, 5.943], [9.413, 3.357, 6.869], [3.987, 7.086, 10.814], [7.79, 3.546, 15.466], [0.295, 0.471, 7.927], [10.281, 2.03, 10.672], [10.304, 8.426, 5.984], [6.77, 6.81, 14.661], [1.853, 0.997, 5.888], [1.089, 9.59, 11.574], [4.258, 7.257, 12.465], [2.675, 1.796, 11.885], [3.791, 6.97, 15.1], [10.394, 2.83, 12.128], [9.912, 2.078, 6.002], [6.963, 6.157, 5.945], [6.667, 3.92, 10.656], [0.853, 4.478, 9.182], [3.625, 4.202, 6.046], [1.872, 6.428, 7.446], [5.677, 9.313, 14.474], [7.753, 8.416, 9.324], [4.001, 8.639, 10.27], [5.743, 4.724, 9.596], [10.256, 9.886, 12.472], [3.558, 1.579, 7.816], [3.666, 2.724, 5.357], [1.44, 2.682, 12.544], [5.006, 9.61, 9.444], [3.971, 1.903, 12.782], [4.324, 0.111, 5.742], [2.386, 6.914, 5.962], [5.187, 4.408, 6.414], [7.48, 7.823, 7.848], [8.202, 6.988, 11.947], [4.714, 9.126, 6.286], [2.556, 3.998, 7.27], [7.631, 5.516, 12.394], [7.986, 2.527, 14.197], [6.544, 4.317, 12.209], [2.197, 0.242, 11.866], [6.7, 4.818, 6.791], [1.29, 4.928, 7.682], [9.644, 7.136, 12.671], [8.814, 9.634, 9.199], [6.371, 5.516, 23.42], [1.12, 8.27, 21.659], [1.152, 6.668, 15.876], [1.112, 5.542, 21.468], [9.833, 9.456, 19.761], [0.831, 9.704, 17.541], [7.726, 1.051, 14.686], [4.624, 8.272, 21.648], [4.623, 0.297, 21.463], [6.371, 0.266, 23.415], [8.157, 9.029, 14.729], [2.868, 5.517, 23.414], [9.873, 9.39, 21.957], [8.119, 1.553, 23.052], [2.761, 4.82, 19.819], [8.119, 6.802, 23.05], [9.625, 2.972, 18.292], [2.233, 2.556, 15.412], [5.426, 9.447, 17.292], [4.62, 1.555, 23.046], [4.619, 3.02, 21.657], [1.332, 0.116, 19.29], [4.588, 4.01, 17.751], [9.87, 7.955, 23.484], [3.058, 0.114, 15.133], [8.176, 0.255, 19.334], [6.368, 7.957, 23.472], [6.486, 3.369, 17.268], [4.62, 6.807, 23.041], [10.44, 0.008, 15.079], [6.368, 2.707, 23.481], [6.479, 9.648, 19.817], [1.116, 3.018, 21.657], [9.868, 5.513, 23.42], [8.126, 8.267, 21.659], [9.863, 8.39, 17.905], [9.866, 4.137, 21.95], [9.867, 2.705, 23.477], [9.785, 4.359, 19.893], [1.147, 7.065, 17.878], [7.856, 5.743, 19.437], [2.867, 4.138, 21.95], [3.0, 9.401, 19.712], [2.874, 7.956, 23.471], [0.921, 5.612, 19.313], [9.874, 0.264, 23.429], [1.47, 0.751, 16.197], [6.404, 4.258, 19.75], [2.868, 2.706, 23.477], [2.873, 9.389, 21.946], [8.126, 0.291, 21.472], [4.622, 5.542, 21.464], [5.78, 1.688, 16.296], [1.119, 1.553, 23.049], [2.875, 0.265, 23.414], [10.021, 1.387, 19.383], [0.014, 5.04, 15.341], [6.228, 6.921, 19.432], [6.784, -0.166, 16.012], [6.37, 4.138, 21.951], [8.117, 3.013, 21.657], [1.117, 6.804, 23.048], [0.778, 4.178, 17.976], [6.266, 5.46, 16.804], [8.118, 5.541, 21.468], [4.644, 5.313, 19.303], [4.118, 6.809, 18.056], [2.117, 1.334, 18.055], [1.116, 0.295, 21.468], [8.31, 4.561, 17.777], [6.377, 9.39, 21.946], [4.908, 8.629, 18.921], [9.634, 7.332, 16.196], [1.025, 6.253, 11.824], [3.303, 8.812, 13.923], [1.793, 8.283, 12.188], [9.506, 6.847, 19.179], [4.422, 5.651, 16.366], [6.871, 3.034, 13.127], [2.438, 5.163, 16.369], [7.689, 1.994, 18.336], [9.427, 2.681, 13.389], [2.17, 5.504, 13.402], [4.189, 2.118, 14.806], [3.929, 5.667, 13.569], [7.166, 8.141, 12.446], [8.256, 9.745, 17.528], [10.026, 9.13, 14.136], [1.233, 8.26, 14.698], [1.133, 3.801, 16.145], [8.21, 5.684, 15.692], [4.519, 4.411, 14.975], [10.442, 2.321, 16.56], [5.001, 4.711, 12.439]]}, "run_times": ["melt and quench of 2 cells with the learned potential PET-MAD, 64 runs (166 atoms): 2,174 to 5,168 s each on 4 vCPUs (AMD EPYC, Intel Xeon).", "r²SCAN relaxation, 128 runs (166 atoms): 127 to 1,199 s each on 16 vCPUs (AMD EPYC, Intel Xeon).", "HSE06 single point, 3 runs (166 atoms): 508 to 997 s each on 16 vCPUs (AMD EPYC, Intel Xeon)."]}